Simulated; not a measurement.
{"subject": "Diffusion of one V adatom on Au(100)", "series": ["Adatoms on Au(100), in which the adatom changes", "V adatoms on metals' fcc (100) faces, in which the substrate's metal changes"], "substrate": "The cell has Au₈₀ and one adatom, in 11.60 × 11.60 Å at 90°, and is 23.7 Å high. It was cut from the fcc crystal (a = 4.101 Å in r²SCAN+rVV10), with close-packed rows along x, and its lowest 32 atoms are held. The clean slab was relaxed in each semilocal method, also from one random shake, which found nothing lower by over 0.02 eV. No other reconstruction was tried, whatever the real face does.", "method": {"r²SCAN+rVV10": "Plane-wave PAW in the DFT code, with a cutoff of 450 eV (the middle of a smooth one), 3 × 3 k-points centred on Γ, Gaussian smearing of 0.15 eV extrapolated to zero, and a dipole correction. Spin is collinear, with a free moment. Each site and saddle is converged to 0.03 eV/Å on DFT's own forces, and each saddle's DFT curvature along its path is negative or nearly zero, unless a doubt says otherwise. Forces had an SCF tolerance of 1e-6 eV an atom, which is looser than the default. Each energy had the default, and the program's search for lower electronic states.", "PBEsol": "Converged in the same way at its own lattice constant (-0.4%), with a cutoff of 420 eV. Its points began at r²SCAN+rVV10's, and it had no search of its own for other sites or paths.", "RPBE": "Converged in the same way at its own lattice constant (+2.4%), with a cutoff of 420 eV. Its points began at r²SCAN+rVV10's, and it had no search of its own for other sites or paths.", "search": "The learned potential PET-OMat-S v1.0.0, corrected to this case's 16 r²SCAN+rVV10 points, proposed the structures. From 5 unlike places it found 1 site and traced 1 path between sites, and 2 exchanges with one surface atom, of which DFT followed the lowest if it came within about 0.6 eV of the hops. Every energy here is DFT's, but which sites a saddle joins, and the stability of each point in other directions, rest on that corrected potential.", "left_out": "The energies have no zero-point or thermal part, and no spin–orbit coupling. The cell is neutral, and the surface has no defects but those named."}, "known_errors": ["Against 87 measured barriers on flat faces, mostly of metals, r²SCAN+rVV10's median error is 26% (0.08 eV), more often too high than too low, which misses our mark of 20%. Between cases that share an adatom or a substrate and differ by over 0.1 eV, it has the right order in 169 of 186 pairs, with a mean error of 47% of the mean difference. The measurements have errors too, and those of different laboratories sometimes differ severalfold. On the 67 that all three have, the median errors are 25% in r²SCAN+rVV10, 26% in PBEsol and 19% in RPBE.", "Against 26 measured adsorption energies of metal atoms, nearly all on metals, r²SCAN+rVV10's median error is 26% (0.53 eV; always guessing the measured median gives 15%), and it binds too strongly in 21. That misses our mark of 10%.", "A harder search from other starts, begun on another potential, was made for 24 random cases of this sort. It changed none of 31 barriers by over 0.03 eV, and 2 more had a value in only one of the searches. Rearranged structures are only met by chance, and it met one over 0.1 eV below the usual search's lowest in 1 of those cases. In one its lowest site was 1.6 eV (20%) higher.", "In 15 random cases on flat metals, two more layers with a finer k-mesh and more vacuum changed barriers by a mean of 0.01 eV (2% of their mean size) and at most 0.03 eV, and adsorption energies by a mean of 0.04 eV (1% or less of their mean size) and at most 0.14 eV. In 1 case the larger cell gave no barrier. In one more the two cells' lowest sites were unlike structures, 2.8 eV apart.", "In 11 random cases on flat metals, a wider cell changed barriers by a mean of 0.01 eV (3% of their mean size) and at most 0.07 eV, and adsorption energies by a mean of 0.04 eV (1% of their mean size) and at most 0.11 eV. In one more the two cells' lowest sites were unlike structures, 1.1 eV apart."], "meanings": "An adsorption energy is from the clean slab and the free atom, and is negative where the atom binds. A barrier for hopping is the highest saddle on the lowest route that was found from the adatom's lowest site to a copy of it, less that site's energy. A structure counts as rearranged, and not as a site, if an atom of the slab has left its place, or if the adatom lies over 2 Å below where it would touch the slab from above (by covalent radii). In an exchange the adatom takes a surface atom's place, and that atom becomes the adatom. Its barrier also counts from the lowest site.", "energies_eV": {"barrier for hopping, in the easiest direction": {"r²SCAN+rVV10": 0.867, "PBEsol": 1.021, "RPBE": 0.865}, "barrier for exchange with a surface atom": {"r²SCAN+rVV10": 0.227, "PBEsol": 0.219, "RPBE": 0.09}, "adsorption energy": {"r²SCAN+rVV10": -3.793, "PBEsol": -4.213, "RPBE": -3.279}}, "agreement_between_methods": ["The barrier for hopping spans 0.156 eV among these 3 methods, or 17% of their mean size.", "The adsorption energy spans 0.934 eV among these 3 methods, or 25% of their mean size.", "Of the easiest hop and exchange, exchange is lower in r²SCAN+rVV10, PBEsol and RPBE.", "They agree on the sign of each energy that more than one of them gives."], "rates_per_second": {"about": "At 25, 100, 250 and 400 °C, for crossing one copy of that saddle from the site that its barrier counts from, by transition-state theory with no tunnelling or recrossing. Every method takes r²SCAN+rVV10's prefactors, which treat the adatom alone, on a held slab, as a quantum harmonic oscillator. The prefactors haven't been checked against measurements, and an error of 0.1 eV in a barrier changes a rate 49-fold at 25 °C and 5.6-fold at 400 °C.", "hopping, in the easiest direction": {"prefactor": "5.6e12, 5.6e12, 5.5e12, 5.5e12 (from vibrations of 4.9, 4.9 and 5.0 THz at the site, and 4.0 and 5.5 THz across the saddle)", "r²SCAN+rVV10": "1.2e-2, 1.1e1, 2.5e4, 1.8e6", "PBEsol": "3.1e-5, 9.1e-2, 8.1e2, 1.3e5", "RPBE": "1.3e-2, 1.2e1, 2.6e4, 1.8e6", "fastest_over_slowest": "4.3e2, 1.3e2, 32, 15"}, "exchange with a surface atom": {"prefactor": "5.6e12, 5.6e12, 5.5e12, 5.5e12 (assumed to be that for hopping in the easiest direction, so these rates may be tenfold off or more)", "note": "The barrier is under 3 kT from 100 °C in RPBE. The motion is then no longer by separate hops, and the rate is only a scale.", "r²SCAN+rVV10": "8.2e8, 4.8e9, 3.6e10, 1.1e11", "PBEsol": "1.1e9, 6.2e9, 4.3e10, 1.3e11", "RPBE": "1.7e11, 3.4e11, 7.5e11, 1.2e12", "fastest_over_slowest": "2.1e2, 71, 21, 11"}}, "routes_in_r²SCAN+rVV10": {"barrier for hopping, in the easiest direction": "Routes of this height span the whole plane. On the corrected potential one of them has 1 move, of 2.9 Å, and advances by (2.9, 0.0) Å.", "barrier for exchange with a surface atom": "On the corrected potential the Au atom that is pushed out ends 4.0 Å from where the adatom was."}, "sites_and_saddles_in_r²SCAN+rVV10": {"lowest site": {"place": "a fourfold hollow", "nearest_neighbours_A": "4 Au at 2.62", "height_over_the_clean_slab's_outermost_atom_A": 1.53, "most_displaced_atom_of_the_slab": "Au, by 0.14 Å", "adatom's_Bader_charge_e": 1.09, "adatom's_Hirshfeld_moment_muB": 2.86, "cell's_moment_muB": 3.17, "change_in_the_work_function_eV": -0.57, "atoms_around_the_adatom_A": "V 0.00 0.00 0.00; Au 1.52 -1.55 -1.46; Au 1.52 1.55 -1.46; Au -1.55 -1.53 -1.47; Au -1.55 1.53 -1.47; Au 0.00 0.00 -3.49"}, "saddle of the hop": {"energy_over_the_lowest_site_eV": 0.867, "place": "a bridge", "nearest_neighbours_A": "2 Au at 2.52", "height_over_the_clean_slab's_outermost_atom_A": 1.84, "most_displaced_atom_of_the_slab": "Au, by 0.25 Å", "adatom's_Bader_charge_e": 0.97, "adatom's_Hirshfeld_moment_muB": 3.22, "cell's_moment_muB": 3.57, "change_in_the_work_function_eV": -0.71, "adatom's_rough_share_of_the_motion_along_the_path": 0.92, "atoms_around_the_adatom_A": "V 0.00 0.00 0.00; Au -0.01 1.70 -1.87; Au 0.01 -1.69 -1.87; Au 2.84 1.45 -1.78; Au -2.85 -1.44 -1.79; Au 2.85 -1.44 -1.80; Au -2.85 1.44 -1.79; Au 1.42 0.00 -3.85; Au -1.42 0.00 -3.86"}, "saddle of the exchange": {"energy_over_the_lowest_site_eV": 0.227, "nearest_neighbours_A": "1 Au at 2.54, 1 Au at 2.55, 1 Au at 2.57, 1 Au at 2.74, 1 Au at 2.99", "height_over_the_clean_slab's_outermost_atom_A": 1.1, "most_displaced_atom_of_the_slab": "Au, by 1.13 Å, with its neighbours 1 V at 2.54, 1 Au at 2.64, 1 Au at 2.65, 1 Au at 2.86 Å", "adatom's_Bader_charge_e": 1.16, "adatom's_Hirshfeld_moment_muB": 2.65, "cell's_moment_muB": 2.94, "change_in_the_work_function_eV": -0.3, "adatom's_rough_share_of_the_motion_along_the_path": 0.25, "atoms_around_the_adatom_A": "V 0.00 0.00 0.00; Au -1.74 -1.79 -0.48; Au -1.24 1.93 -1.11; Au 1.95 -1.28 -1.09; Au 1.82 1.76 -1.05; Au 0.29 0.26 -2.97; Au -2.54 0.30 -3.05; Au 0.34 -2.58 -3.06"}, "end of the exchange": {"nearest_neighbours_A": "1 Au at 2.62, 2 Au at 2.80, 1 Au at 2.81, 1 Au at 2.82, 1 Au at 2.90, 1 Au at 2.91, 2 Au at 2.95", "height_over_the_clean_slab's_outermost_atom_A": -0.07, "most_displaced_atom_of_the_slab": "Au, by 2.61 Å, with its neighbours 1 V at 2.62, 2 Au at 2.73, 1 Au at 2.77 Å", "place": "in the place of the atom that it pushed out", "adatom's_Bader_charge_e": 1.23, "adatom's_Hirshfeld_moment_muB": 2.62, "cell's_moment_muB": 3.02, "change_in_the_work_function_eV": -0.1, "atoms_around_the_adatom_A": "V 0.00 0.00 0.00; Au -1.37 -1.37 1.77; Au -1.42 1.44 -1.94; Au 1.45 -1.42 -1.93; Au -1.42 -1.43 -1.95; Au 1.45 1.45 -1.94; Au 0.02 2.90 0.06; Au 2.90 0.02 0.06; Au -2.94 0.13 0.12; Au 0.13 -2.94 0.12; Au 0.03 0.03 -4.02; Au 2.91 2.91 0.07; Au -2.86 2.97 0.08; Au 2.97 -2.86 0.08; Au -2.94 -2.94 0.11"}}, "clean_surface": {"work_function_eV": {"r²SCAN+rVV10": 5.12, "PBEsol": 5.16, "RPBE": 4.89}, "top_layer's_d_band_centre_from_the_Fermi_level_eV": {"r²SCAN+rVV10": {"Au": -3.55}}}, "free_atom": {"moment_muB": {"r²SCAN+rVV10": 5.0, "PBEsol": 5.0, "RPBE": 5.0}, "has_fractional_occupations_in": ["PBEsol"], "note": "Each is that method's lowest state, while the real atom has 3 unpaired electrons (by ASE's table)."}, "run_times": ["r²SCAN+rVV10 relaxation of a bulk metal in the DFT code (1 atoms): 8 s on 8 vCPUs (AMD EPYC).", "r²SCAN+rVV10 relaxation of a clean slab (80 atoms): 464 s on 16 vCPUs (AMD EPYC).", "search for sites and paths on the learned potential PET-OMat-S v1.0.0 (81 atoms): 195 s on 8 vCPUs (AMD EPYC).", "r²SCAN+rVV10 single points that steer the search in the DFT code, 4 runs (81 atoms): 35 to 46 s each on one H100.", "search for sites and paths on the learned potential PET-OMat-S v1.0.0, corrected to the DFT points so far, 2 runs (81 atoms): 129 to 160 s each on 8 vCPUs (AMD EPYC, Intel Xeon).", "r²SCAN+rVV10 points that settle a minimum, and its search for lower states, in the DFT code, 2 runs (81 atoms): 78 to 89 s each on one H100.", "r²SCAN+rVV10 points that settle a saddle, and its search for lower states, in the DFT code, 2 runs (81 atoms): 110 to 124 s each on one H100.", "r²SCAN+rVV10 single point of a clean slab, with the search for lower states, in the DFT code (80 atoms): 709 s on 16 vCPUs (Intel Xeon).", "r²SCAN+rVV10 states of a free atom in the DFT code (1 atoms): 68 s on 8 vCPUs (AMD EPYC).", "r²SCAN+rVV10 single points for the adatom's vibrations in the DFT code, 2 runs (81 atoms): 67 to 148 s each on one H100.", "PBEsol relaxation of a bulk metal in the DFT code (1 atoms): 7 s on 8 vCPUs (AMD EPYC).", "PBEsol relaxation of a clean slab, 2 runs (80 atoms): 29 to 380 s each on 16 vCPUs (AMD EPYC, Intel Xeon).", "PBEsol single point of a clean slab, with the search for lower states, in the DFT code (80 atoms): 315 s on 16 vCPUs (Intel Xeon).", "PBEsol states of a free atom in the DFT code (1 atoms): 22 s on 8 vCPUs (AMD EPYC).", "PBEsol points that settle a minimum, and its search for lower states, in the DFT code (81 atoms): 35 s on one H100.", "PBEsol points that settle a saddle, and its search for lower states, in the DFT code, 2 runs (81 atoms): 43 to 54 s each on one H100.", "RPBE relaxation of a bulk metal in the DFT code (1 atoms): 7 s on 8 vCPUs (AMD EPYC).", "RPBE relaxation of a clean slab, 2 runs (80 atoms): 28 to 1,158 s each on 16 vCPUs (AMD EPYC, Intel Xeon).", "RPBE single point of a clean slab, with the search for lower states, in the DFT code (80 atoms): 595 s on 16 vCPUs (Intel Xeon).", "RPBE states of a free atom in the DFT code (1 atoms): 31 s on 8 vCPUs (AMD EPYC).", "RPBE points that settle a minimum, and its search for lower states, in the DFT code (81 atoms): 35 s on one H100.", "RPBE points that settle a saddle, and its search for lower states, in the DFT code, 2 runs (81 atoms): 65 to 88 s each on one H100."]}